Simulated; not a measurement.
{"formula": "FeCo5In4", "space_group": "P4/mmm", "property": "optical response and colour of a metal", "method": {"name": "r²SCAN", "program": "dft", "known_error": "In our tests on 21 metals, its reflectance near 633 nm missed the measured one by 4 percentage points in the median, but by 19 to 28 in copper, TiN and AuAl₂, and in an earlier test by 38 in VN."}, "notes": ["The spectrum is that of independent particles, without local fields or spin–orbit coupling. The free electrons' damping isn't calculated, but taken as 0.1 eV. The transitions between bands are smeared by 0.1 eV, and their lifetimes, which would smooth peaks and dips, are left out.", "A reflectance is a flat surface's at normal incidence, and the colour is that of its mirror reflection in daylight. They and ε are means over polarisations. The film is free-standing and has that mean ε, and the sunlight is AM1.5G. The sphere is far smaller than the wavelength, and a value for a range is a mean over photon energy. The dip is the lowest clear local minimum from 390 to 750 nm, and its place is only rough.", "These are the figures of the magnetic order that is given, and can change much with that order. The plasma energy and colour can be far off if the moments are false.", "The lowest plasmon is taken as the first energy at which ε₁ rises through zero with an ε₂ under 2, or under 5 if that zero is sharp. The strongest peak of energy loss can lie far higher. Over 8 eV ε₁ often grazes zero, so the plasmon can be many eV wide, and another zero could have counted. Its energy hasn't been tested against measurement.", "The remaining notes are on the crystal's structure and ground state.", "r²SCAN puts the magnetic metals Cr, Fe and Co too low in energy beside many of their compounds, so one that has been made can seem unstable, most of all where that element is among its competing phases.", "r²SCAN can give a metal moments that are too large, or that the real one lacks, and can choose the wrong order."], "structure": {"cell": {"a": 3.053, "c": 15.374}, "sites": [["Fe", "1a", 0, 0, 0], ["Co", "1d", 0.5, 0.5, 0.5], ["Co", "2h", 0.5, 0.5, 0.0846], ["Co", "2h", 0.5, 0.5, 0.2935], ["In", "2g", 0, 0, 0.1906], ["In", "2g", 0, 0, 0.3961]], "relaxed_in": "r²SCAN", "starting_structure": "a guess, made by putting other elements into a known structure and scaling its cell"}, "values": {"unscreened_plasma_energy_of_free_electrons_eV": 4.12, "least_unscreened_plasma_energy_over_polarisations_eV": 2.93, "polarisation_of_plasmon_and_onset": "across c", "lowest_plasmon_eV": 13.28, "interband_onset_eV": null, "reflectance_percent": {"450 nm": 48, "550 nm": 54, "633 nm": 50, "650 nm": 50}, "permittivity_at_633_nm": {"ε1": 6.5, "ε2": 20}, "dip_in_reflectance": {"wavelength_nm": 660, "reflectance_percent": 49}, "interband_ε2": {"0.5 eV": 27, "0.75 eV": 19, "1 eV": 21, "1.25 eV": 21, "1.5 eV": 22, "2 eV": 21, "3 eV": 11, "5 eV": 11}, "colour_CIELAB": {"L*": 78, "a*": -4, "b*": 5, "C*": 6}, "sunlight_absorbed_by_an_opaque_piece_percent": 47, "daylight_through_a_10_nm_film_percent": 22, "width_of_hyperbolic_range_eV": 0.0, "absorption_of_a_small_sphere_in_water_um2_per_um3": {"400 to 700 nm": 15, "700 to 1350 nm": 5.9}, "mean_interband_ε2_from_800_to_2500_nm": 21}, "ground_state": {"method": "r²SCAN", "program": "dft", "energy_above_hull_meV_per_atom": 173, "magnetic_order": "ferrimagnetic"}, "notes_on_the_results": {"notes": ["The free electrons' plasma energy is 4.12 eV (4.6 across c and 2.9 along c). The plasmon is given for light polarised across c, where the crystal conducts best. That polarisation's ε₁ first rises through zero at 1.06 eV, but with an ε₂ of 18 that is too damped to count as a plasmon. The lowest zero that is sharp, or has little loss, is the plasmon at 13.28 eV.", "Up to 8 eV, the mean ε₂ of the transitions between bands has a local peak of 13 at 5.4 eV. For light polarised across c, the ε₂ of the transitions between bands is already over 1 at 0.3 eV, the lowest energy that is looked at, so no onset is given. A clear window, in which it stays under 1 just above the plasmon, is looked for only where the plasmon lies under 5 eV.", "The absorption of a small sphere of it in water has no strong, clear peak between 0.5 and 5 eV, but rises to 38 μm² per μm³ by 5 eV. The sphere's plasmon needs ε₁ near −3.5 and a small ε₂.", "From 0.62 eV to 1.05 eV, ε₁ is negative for one polarisation and positive for another, and that is the widest of several such stretches. But to count as hyperbolic it has to be larger in size than ε₂ in both, and no such range is 0.05 eV wide. Within that stretch it comes nearest at 0.80 eV, where ε is −15 + 17i across c and 12 + 33i along c."]}, "run_times": {"this_property": ["r²SCAN single point with independent-particle optics (10 atoms, 676 k-points, 338-point k-mesh for the optics, 157 bands, k·p interpolation between the k-points, spin-polarised): 94 s on 16 vCPUs (AMD EPYC)."]}}